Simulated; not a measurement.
{"formula": "La2O2Te", "space_group": "I4/mmm", "property": "relaxed structure and ground state", "method": {"name": "r²SCAN", "program": "VASP 6.6.1", "in_general": "The crystal is relaxed with density functional theory in VASP, a plane-wave PAW code, using r²SCAN, a meta-GGA functional, with spin. DFT starts from a learned potential's guess (PET-MAD or PET-OMat) where that lies near the starting structure, and from the starting structure too where the guess goes far. A few collinear magnetic orders are tried wherever a moment survives, and the relaxation keeps the starting symmetry unless such an order lowers it. All this is at 0 K, for perfectly ordered crystals, without zero-point energy, spin–orbit coupling, a Hubbard U or long-range dispersion forces. VASP gives the energies, forces and stresses, and our own optimiser moves the atoms and the cell, with the stress corrected for the finite cutoff.", "caveats": ["Spin–orbit coupling, which is left out, may narrow this gap. In our tests on 257 tellurides, pooled over methods from PBE and r²SCAN to hybrids and G₀W₀, it took 0.2 eV off the gap in the median, and up to 0.6."]}, "structure": {"cell": {"a": 4.131, "c": 13.15}, "sites": [["La", "4e", 0, 0, 0.3408], ["O", "4d", 0, 0.5, 0.25], ["Te", "2a", 0, 0, 0]], "relaxed_in": "r²SCAN", "starting_structure": "a measured one from the Crystallography Open Database", "before_relaxation": {"space_group": "I4/mmm", "cell": {"a": 4.123, "c": 13.096}, "sites": [["La", "4e", 0, 0, 0.3417], ["O", "4d", 0, 0.5, 0.25], ["Te", "2a", 0, 0, 0]]}}, "values": {"volume_Å3_per_atom": 22.44, "density_g_per_cm3": 6.47, "formation_energy_eV_per_atom": -3.314, "cohesive_energy_eV_per_atom": 6.46, "band_gap_eV": 2.46, "least_direct_gap_eV": 2.58, "magnetic_order": "none"}, "measured": ["Measured at an unlisted temperature: a = 4.123 Å and c = 13.096 Å (Weber and Schleid, Zeitschrift für anorganische und allgemeine Chemie 625, 1833, 1999; COD 1522145). The relaxed volume is 0.8% larger. In the measured cell, the relaxed fractional coordinates put every atom within 0.02 Å of its measured place."], "notes_on_the_results": {"notes": ["Relaxed La₂O₂Te: space group I4/mmm, 5 atoms in the primitive cell, 22.44 Å³ per atom, 6.47 g/cm³", "Neighbours: La has 4 O at 2.39 Å and 4 Te at 3.59 Å [LaO₄Te₄ square antiprism]. O has 4 La at 2.39 Å. Te has 8 La at 3.59 Å. The shortest La–La distance is 3.77 Å.", "Formation energy: −3.314 eV per atom, from double hcp La (space group P6_3/mmc), O₂ molecules and trigonal Te (space group P3_121).", "Magnetism: no moments survive from a start with parallel spins.", "Band gap (r²SCAN): 2.46 eV, indirect, from a point near k = (0.3, 0, 0) to the zone-boundary point k = (0, 0, 1). The least direct gap is 2.58 eV, at Γ. Spin–orbit coupling, which is left out, may narrow this gap. In our tests on 257 tellurides, pooled over methods from PBE and r²SCAN to hybrids and G₀W₀, it took 0.2 eV off the gap in the median, and up to 0.6. Here k is in the reciprocal axes of the conventional cell."]}, "run_times": {"this_calculation": ["VASP, r²SCAN single point, 2 runs (5 atoms): 87 s (200 k-points) and 2.0 min (75 k-points, spin-polarised, light settings) on 4 vCPUs (AMD EPYC).", "The learned potential PET-OMat, finite-difference Hessian to precondition DFT's relaxation (5 atoms): 13 s on 4 vCPUs (Intel Xeon).", "VASP, r²SCAN relaxation (5 atoms, 75 k-points, 4 steps): 3.6 min on 4 vCPUs (AMD EPYC).", "VASP, r²SCAN single point with band energies (5 atoms, 100 k-points, bands at 97 k-points): 4.2 min on 4 vCPUs (AMD EPYC).", "Together these used 45 vCPU-minutes."]}}